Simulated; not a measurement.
{"material": "amorphous SiO₂/largely crystalline HfO₂ with an oxide layer of 75% Sr and 25% In", "family": "dipole layers between amorphous silica and largely crystalline hafnia", "design": {"dopant": "Sr", "codopant": "In", "share": 25}, "added_cations_1e14_per_cm2": {"In": 1.81, "Sr": 5.44}, "method": "Learned potentials made this structure. NEP89 quenched the two films, and PET-MAD relaxed them, and then, with every mass set to 25 u, melted the middle of the stack at 5000 K, held it at 3200 K for 4.5 ps, cooled it to 1400 K in 9 ps and then to 100 K, and relaxed it. r²SCAN at 500 eV (PAW, Γ point, dipole correction) then relaxed it for up to 12 steps, towards 0.12 eV/Å. Atoms tagged 0 stayed where the potentials put them, and those tagged 2 moved as one body. The undoped stacks' and crystalline oxides' values were calculated beforehand in the DFT code, with the same PAW files. A threshold shift is the vacuum step of a blank, which is the same stack with a layer of HfO₂, less this stack's.", "check_against_measurements": "This method missed its check: for six elements, differences between mean shifts were 0.32 V off, where 0.25 was allowed and predicting no change gives 0.44. That supports a large change's direction, and not its size. The other quantities are unchecked. No measured shift was compared for In. Measured with Sr alone, in other stacks: the most negative of five caps of unknown dose (Kirsch et al., Applied Physics Letters, 2008), whose shifts were 0.25 to 0.6 V in size (Sivasubramani et al., VLSI Symposium 2007).", "limits": "There is no silicon channel, gate metal or fixed charge, and the layer was put at the interface by hand. The potentials have no explicit long-range electrostatics. PET-MAD's energies favour large dipoles more than r²SCAN's do, so it probably exaggerates differences between layers. The slab's free faces can set its gap. The melt's height is fixed by an assumed volume for each oxide, which the added thickness mostly repeats.", "note": "This is one small glass. Its step scatters from glass to glass by 0.6 to 1.2 V, depending on the layer, so only the mean of many is a prediction. A state's shares are as the DFT code divides it among the atoms, and another division would give other shares.", "zero_of_the_shifts": "The blank only adds HfO₂ to HfO₂, which should shift nothing, yet its vacuum step lies 0.26 ± 0.05 V from that of the stack with no layer, for an unknown cause. So the zero of these shifts is unsure by about that much, and those from the blank were mostly more negative than the measured ones.", "threshold_shift_of_all_cells_V": {"mean": -1.067, "standard_error": 0.08, "cells": 127, "mean_from_the_stack_with_no_layer": -0.805}, "r2SCAN": {"vacuum_step_hafnia_less_silica_eV": 1.807, "slab_gap_eV": 1.989, "highest_filled_state_shares": {"Si": 0.0, "O": 0.95, "Hf": 0.05, "Sr": 0.0, "In": 0.0}, "lowest_empty_state_shares": {"Si": 0.13, "O": 0.6, "Hf": 0.02, "Sr": 0.07, "In": 0.18}, "threshold_shift_V": -3.591, "largest_force_left_eV_per_angstrom": 0.107, "dopants": {"In": {"effective_coordination_number": 4.86, "oxygen_bond_angstrom": 2.131, "share_of_its_oxygens_on_Si": 0.5, "share_of_its_oxygens_on_Hf": 0.5}, "Sr": {"effective_coordination_number": 4.54, "oxygen_bond_angstrom": 2.465, "share_of_its_oxygens_on_Si": 0.4, "share_of_its_oxygens_on_Hf": 0.68}}, "Si_O_Si_bridges": 42, "oxygens_on_one_Si": 12, "O_O_bonds": 0}, "structure_from_the_learned_potentials": {"cell_angstrom": [10.5, 10.5, 29.0], "elements": "Si Si Si O O Si O Si O O O O O Si O Si O Si O O O Si O O Si O O O O O Si Si Si O Si Si O Si O O O O Si O Si O O O O O Si Si O O O Si Si O O O Si O O Si O O O O O O O O O O Hf O Hf Hf Hf O O Hf O O O O O O Hf Hf O Hf Hf O O Hf Hf O O Hf Hf Hf O O O Hf O Hf O Hf Hf O O O O O Hf O O Hf O O O O O O O O O O Hf O O O O O Hf O O Hf O O O Hf Sr Sr O Sr In O Sr O O O O O O O Sr In Sr", "tags": "01111111100001010101110111110010001100111110011111000000000100001001011121112222112112211221212212122121211122121112112211112121121122212122222111111111111111111", "positions_angstrom": [[6.223, 4.49, 6.47], [5.815, 4.646, 9.351], [8.682, 2.368, 10.649], [5.592, 1.856, 12.438], [9.357, 7.6, 15.505], [1.257, 4.304, 11.407], [0.988, 4.64, 9.709], [8.249, 8.42, 14.676], [0.032, 5.046, 12.226], [4.187, 0.811, 5.82], [7.568, 8.087, 5.922], [6.368, 3.982, 7.998], [7.666, 4.291, 5.722], [4.22, 8.435, 11.777], [9.73, 7.758, 7.403], [5.456, 0.506, 11.521], [4.166, 2.169, 8.014], [5.772, 8.811, 16.449], [9.373, 4.705, 7.657], [7.722, 3.115, 11.713], [4.747, 9.854, 12.382], [0.672, 1.165, 11.797], [4.89, 8.663, 6.275], [4.098, 7.391, 12.975], [10.362, 0.16, 14.52], [4.695, 5.836, 9.083], [0.662, 9.942, 15.731], [6.811, 10.424, 10.806], [3.679, 10.112, 8.113], [10.27, 10.38, 7.13], [7.421, 0.118, 9.273], [9.988, 9.17, 8.144], [6.169, 7.696, 6.73], [6.127, 0.39, 8.295], [5.766, 6.999, 9.533], [6.147, 3.357, 11.976], [9.416, 6.224, 5.373], [9.2, 7.764, 5.868], [9.359, 3.605, 9.888], [1.323, 2.65, 11.685], [2.804, 8.549, 10.964], [0.276, 8.11, 11.139], [1.32, 9.07, 10.393], [8.571, 9.499, 8.821], [10.389, 3.931, 8.669], [5.358, 7.959, 10.717], [8.102, 1.57, 9.379], [6.884, 5.822, 9.967], [2.598, 4.873, 12.033], [5.185, 7.392, 15.858], [9.216, 4.729, 6.027], [3.746, 9.859, 6.493], [6.428, 7.874, 8.354], [5.076, 3.48, 5.865], [2.205, 9.547, 5.953], [0.645, 10.102, 5.797], [0.906, 2.618, 6.128], [0.977, 9.071, 8.764], [0.717, 1.18, 5.325], [5.482, 3.587, 10.492], [3.995, 2.358, 6.394], [5.842, 6.102, 6.432], [2.51, 2.918, 6.002], [4.596, 0.791, 8.776], [4.409, 0.899, 10.348], [0.59, 2.769, 7.748], [10.373, 3.712, 5.451], [1.309, 0.173, 10.704], [10.183, 8.895, 5.102], [6.326, 8.522, 17.951], [7.124, 9.215, 15.569], [5.821, 4.48, 13.032], [9.715, 4.644, 22.076], [6.036, 5.692, 18.193], [5.279, 4.11, 16.884], [0.803, 3.76, 16.417], [0.966, 0.508, 22.369], [6.215, 8.417, 23.466], [2.711, 3.17, 23.468], [6.215, 9.891, 22.077], [7.145, 3.564, 17.074], [7.928, 4.783, 18.485], [6.214, 1.918, 21.883], [0.983, 0.591, 20.28], [4.125, 8.348, 19.646], [4.463, 1.874, 23.841], [0.965, 1.879, 23.841], [4.13, 0.6, 20.254], [4.228, 1.155, 16.872], [9.715, 3.172, 23.468], [2.716, 9.894, 22.082], [9.687, 7.808, 19.835], [6.212, 3.169, 23.468], [4.271, 5.114, 15.321], [0.965, 7.127, 23.842], [9.718, 8.421, 23.47], [2.686, 9.997, 19.613], [2.715, 1.921, 21.883], [4.588, 9.832, 16.144], [4.465, 0.507, 22.368], [4.462, 5.755, 22.362], [7.799, 10.149, 18.601], [6.218, 7.167, 21.879], [4.392, 5.899, 20.268], [7.961, 1.874, 23.839], [9.952, 1.83, 19.72], [7.746, 8.626, 19.982], [0.969, 1.78, 16.824], [7.966, 7.124, 23.835], [0.964, 5.76, 22.365], [5.971, 7.284, 19.668], [0.961, 4.321, 23.895], [7.988, 6.138, 20.058], [0.07, 6.796, 18.332], [2.49, 0.56, 17.913], [4.463, 4.315, 23.889], [0.426, 8.194, 16.826], [1.156, 5.503, 20.244], [9.721, 1.923, 21.885], [2.716, 8.419, 23.468], [9.386, 3.763, 19.402], [9.257, 5.187, 17.188], [9.527, 9.06, 18.13], [5.233, 2.472, 15.571], [7.963, 4.316, 23.891], [8.218, 0.782, 20.167], [9.717, 9.893, 22.081], [6.384, 0.648, 17.601], [9.992, 1.616, 15.114], [6.214, 4.641, 22.076], [2.58, 6.9, 19.624], [4.379, 2.873, 18.017], [4.466, 7.122, 23.835], [2.714, 7.17, 21.881], [9.726, 7.173, 21.882], [0.838, 0.411, 13.213], [7.964, 5.756, 22.364], [1.182, 8.422, 20.093], [2.712, 4.643, 22.08], [7.965, 0.505, 22.368], [4.467, 9.564, 23.893], [7.963, 9.565, 23.894], [0.967, 9.569, 23.898], [0.55, 4.708, 18.258], [3.252, 3.243, 19.99], [7.58, 1.577, 15.826], [1.13, 2.759, 18.716], [9.966, 5.142, 14.993], [3.189, 6.663, 16.408], [2.595, 5.44, 18.057], [9.212, 6.322, 10.741], [9.591, 1.37, 11.504], [2.64, 1.769, 15.688], [9.513, 1.188, 17.845], [2.312, 8.116, 17.697], [9.066, 9.738, 14.031], [1.37, 6.842, 15.386], [7.478, 7.332, 13.692], [3.501, 3.16, 13.952], [5.585, 6.366, 14.048], [1.679, 6.984, 12.954]]}, "structure_after_r2SCAN": {"cell_angstrom": [10.5, 10.5, 29.0], "elements": "Si Si Si O O Si O Si O O O O O Si O Si O Si O O O Si O O Si O O O O O Si Si Si O Si Si O Si O O O O Si O Si O O O O O Si Si O O O Si Si O O O Si O O Si O O O O O O O O O O Hf O Hf Hf Hf O O Hf O O O O O O Hf Hf O Hf Hf O O Hf Hf O O Hf Hf Hf O O O Hf O Hf O Hf Hf O O O O O Hf O O Hf O O O O O O O O O O Hf O O O O O Hf O O Hf O O O Hf Sr Sr O Sr In O Sr O O O O O O O Sr In Sr", "tags": "01111111100001010101110111110010001100111110011111000000000100001001011121112222112112211221212212122121211122121112112211112121121122212122222111111111111111111", "positions_angstrom": [[6.223, 4.49, 6.47], [5.899, 4.62, 9.392], [8.724, 2.285, 10.588], [5.643, 1.766, 12.43], [9.217, 7.33, 15.201], [1.176, 4.295, 11.342], [1.055, 4.547, 9.655], [8.129, 8.226, 14.44], [-0.051, 5.099, 12.09], [4.187, 0.811, 5.82], [7.568, 8.087, 5.922], [6.368, 3.982, 7.998], [7.666, 4.291, 5.722], [4.229, 8.374, 11.72], [9.73, 7.758, 7.403], [5.469, 0.436, 11.517], [4.166, 2.169, 8.014], [5.629, 8.655, 16.244], [9.373, 4.705, 7.657], [7.83, 2.936, 11.763], [4.744, 9.782, 12.356], [0.679, 1.086, 11.717], [4.89, 8.663, 6.275], [4.074, 7.268, 12.84], [10.2, -0.057, 14.298], [4.747, 5.782, 9.13], [0.424, 9.715, 15.545], [6.826, 10.365, 10.787], [3.679, 10.112, 8.113], [10.27, 10.38, 7.13], [7.414, 0.107, 9.264], [9.988, 9.17, 8.144], [6.169, 7.696, 6.73], [6.127, 0.39, 8.295], [5.808, 6.965, 9.531], [6.26, 3.234, 11.995], [9.416, 6.224, 5.373], [9.2, 7.764, 5.868], [9.388, 3.53, 9.866], [1.188, 2.635, 11.727], [2.854, 8.51, 10.851], [0.291, 8.23, 11.174], [1.374, 9.095, 10.375], [8.571, 9.499, 8.821], [10.389, 3.931, 8.669], [5.416, 7.953, 10.688], [8.042, 1.578, 9.314], [6.96, 5.824, 9.963], [2.528, 4.805, 11.999], [5.085, 7.194, 15.673], [9.216, 4.729, 6.027], [3.746, 9.859, 6.493], [6.428, 7.874, 8.354], [5.076, 3.48, 5.865], [2.205, 9.547, 5.953], [0.645, 10.102, 5.797], [0.906, 2.618, 6.128], [0.977, 9.071, 8.764], [0.717, 1.18, 5.325], [5.63, 3.518, 10.5], [3.995, 2.358, 6.394], [5.842, 6.102, 6.432], [2.51, 2.918, 6.002], [4.596, 0.791, 8.776], [4.435, 0.878, 10.346], [0.59, 2.769, 7.748], [10.373, 3.712, 5.451], [1.489, 0.206, 10.634], [10.183, 8.895, 5.102], [6.136, 8.264, 17.735], [7.004, 8.993, 15.337], [6.015, 4.392, 13.019], [9.485, 4.315, 21.812], [5.824, 5.423, 17.938], [5.064, 3.857, 16.694], [0.696, 3.457, 16.161], [0.736, 0.18, 22.105], [5.985, 8.088, 23.202], [2.481, 2.841, 23.204], [5.985, 9.562, 21.813], [6.938, 3.328, 16.807], [7.76, 4.551, 18.183], [5.984, 1.589, 21.62], [0.741, 0.285, 19.997], [3.917, 8.034, 19.394], [4.233, 1.545, 23.577], [0.734, 1.55, 23.577], [3.906, 0.279, 19.965], [4.024, 0.88, 16.618], [9.484, 2.843, 23.205], [2.486, 9.565, 21.819], [9.448, 7.497, 19.622], [5.981, 2.84, 23.204], [4.104, 4.912, 15.125], [0.735, 6.798, 23.578], [9.488, 8.092, 23.206], [2.445, 9.694, 19.365], [2.485, 1.592, 21.619], [4.385, 9.568, 15.823], [4.234, 0.178, 22.104], [4.232, 5.426, 22.098], [7.604, 9.848, 18.362], [5.988, 6.838, 21.615], [4.18, 5.581, 20.004], [7.73, 1.545, 23.576], [9.721, 1.555, 19.482], [7.552, 8.358, 19.766], [0.786, 1.468, 16.629], [7.735, 6.795, 23.571], [0.734, 5.431, 22.102], [5.735, 6.992, 19.442], [0.73, 3.992, 23.631], [7.806, 5.866, 19.767], [-0.117, 6.504, 18.086], [2.289, 0.294, 17.66], [4.233, 3.986, 23.626], [0.22, 7.909, 16.64], [0.946, 5.162, 19.967], [9.49, 1.594, 21.621], [2.485, 8.09, 23.204], [9.165, 3.484, 19.095], [9.101, 4.906, 16.877], [9.31, 8.759, 17.882], [4.998, 2.236, 15.341], [7.733, 3.987, 23.627], [7.989, 0.514, 19.892], [9.487, 9.564, 21.818], [6.174, 0.288, 17.264], [9.765, 1.395, 14.823], [5.984, 4.312, 21.812], [2.364, 6.593, 19.419], [4.212, 2.56, 17.8], [4.236, 6.793, 23.571], [2.483, 6.842, 21.618], [9.495, 6.844, 21.618], [0.77, 0.217, 13.066], [7.733, 5.427, 22.1], [0.952, 8.097, 19.865], [2.481, 4.314, 21.816], [7.734, 0.176, 22.104], [4.237, 9.235, 23.629], [7.733, 9.236, 23.63], [0.737, 9.24, 23.634], [0.377, 4.419, 18.0], [3.054, 2.904, 19.762], [7.391, 1.374, 15.602], [0.923, 2.467, 18.477], [9.913, 4.783, 14.738], [3.064, 6.468, 16.249], [2.418, 5.176, 17.797], [8.857, 6.792, 11.402], [9.626, 1.156, 11.266], [2.43, 1.445, 15.423], [9.318, 0.9, 17.58], [2.105, 7.903, 17.486], [8.959, 9.485, 13.718], [1.235, 6.583, 15.206], [7.368, 7.224, 13.355], [3.24, 2.985, 13.85], [5.482, 6.176, 13.951], [1.676, 6.934, 12.907]]}, "run_times": ["melt and quench of 2 cells with the learned potential PET-MAD, 64 runs (161 atoms): 3,834 to 8,552 s each on 4 vCPUs (AMD EPYC).", "r²SCAN relaxation, 128 runs (161 atoms): 103 to 1,333 s each on 16 vCPUs (AMD EPYC, Intel Xeon).", "HSE06 single point, 4 runs (161 atoms): 414 to 574 s each on 16 vCPUs (AMD EPYC)."]}